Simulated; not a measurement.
{"material": "monolayer GaTe on NbSe₂", "family": "contacts to monolayer semiconductors", "design": {"channel": "GaTe", "contact": "NbSe2", "face": null}, "system": "monolayer GaTe on NbSe₂", "channel": "GaTe", "contact": "NbSe₂", "contact_structure": "2H", "contact_face": "(0001)", "method": "One unstrained sheet on a slab of the contact, relaxed in r²SCAN+rVV10 by our DFT code, with 0.1 eV of Gaussian smearing, from a structure that the learned potential PET-MAD had chosen and relaxed. The free sheet's HSE06 band edges, with spin–orbit shifts from r²SCAN in VASP, are placed by the electrostatic potential at the sheet's innermost atoms. The values are the cells' weighted mean.", "check_against_measurements": {"summary": "Against published spectra of 18 monolayers on clean conductors (such as those of Bruix et al.), hole barriers were 0.20 eV off (root mean square, and 0.64 at worst), and the change from one channel to another 0.13 eV off, while three monolayer transistors' electron barriers (Xing et al. and Liu et al.) were 0.16 to 0.63 eV under the calculated ones. The change from one contact to another is much less sure: in those spectra it was 0.23 eV off, no better than predicting no change (0.20), and in devices, mostly of thicker flakes that were calculated as one sheet, it was 0.34 eV off against 0.42, a gain that rests on one laboratory's series, with only 5 of 14 large calculated changes measured at half their size or more. One more measured contact gave no result, as its relaxation didn't settle. A later comparison, with one spectrum each of MoSSe, WSSe, PtTe₂, phosphorene, arsenene and PbI₂ (such as that of Sakano et al.), was worse: their hole barriers were 0.38 eV off (0.73 for phosphorene), and a change of channel 0.41 eV, against 0.73 for predicting none. Beyond those, only the dichalcogenides of Mo and W, PtSe₂, InSe and GaSe were compared. The other properties, the metallic compounds and most of the other contacts weren't.", "properties": {"electron barrier": {"bar": "missed, with an error of 0.23 eV in a change of contact in spectra, against 0.20 for predicting no change, though it met the bar in devices and, over all the spectra, for a change of channel", "least_change_taken_as_resolved": "0.45 eV"}, "hole barrier": {"bar": "missed, with an error of 0.23 eV in a change of contact in spectra, against 0.20 for predicting no change, though it met the bar in devices and, over all the spectra, for a change of channel", "least_change_taken_as_resolved": "0.45 eV"}}, "failed": {"a barrier's change between two contacts, against spectra": "an error in a change of 0.23 eV, against a bar of 0.40 and 0.20 for predicting no change, though it beat that against devices"}}, "limits": "This is an ideal, clean and static contact to an undoped sheet, unlike a metal that is evaporated straight onto one. The free sheet's edges are moved rigidly, which leaves out the contact's screening of the gap and the mixing of their states. Barriers read from transistors can be far lower. Only pure Fe, Co and Ni have spin, and no charge density wave is looked for, though a contact's free top layer can relax into one. The sheet can shift one thin slab's work function by up to about 0.3 eV.", "definitions": "The electron barrier is the sheet's conduction edge less the Fermi level, and the hole barrier the Fermi level less its valence edge. The spacing is between the two facing planes of atoms. The work of separation parts the two without letting either relax.", "free_sheet": {"structure": "GaSe type", "lattice_A": [4.064, 4.064], "ionisation_energy_eV": 5.626, "electron_affinity_eV": 3.504}, "values": {"electron_barrier_eV": 1.653, "hole_barrier_eV": 0.469, "work_function_of_slab_underside_eV": 5.796, "vacuum_level_change_on_adding_sheet_eV": -0.658, "rigid_work_of_separation_J_per_m2": 0.265, "spacing_between_outer_planes_A": 3.514}, "cells": [{"contact_thickness": "2 layers", "contact_strains": [0.0154, 0.0154], "area_A2": 42.91, "weight": 0.614, "values": {"electron_barrier_eV": 1.706, "hole_barrier_eV": 0.417, "work_function_of_slab_underside_eV": 5.836, "vacuum_level_change_on_adding_sheet_eV": -0.646, "rigid_work_of_separation_J_per_m2": 0.255, "spacing_between_outer_planes_A": 3.531}, "largest_force_eV_per_A": 0.038, "structure_from_learned_potential": {"cell_A": [[-0.0, 7.039, 0.0], [-6.096, -3.519, 0.0], [0.0, 0.0, 32.046]], "symbols": ["Ga", "Ga", "Te", "Te", "Ga", "Ga", "Te", "Te", "Ga", "Ga", "Te", "Te", "Se", "Se", "Se", "Se", "Nb", "Nb", "Nb", "Nb", "Se", "Se", "Se", "Se", "Se", "Se", "Se", "Se", "Nb", "Nb", "Nb", "Nb", "Se", "Se", "Se", "Se"], "positions_A": [[-6.356, 2.982, 23.782], [-6.352, 2.982, 21.359], [-6.36, 5.332, 25.046], [-6.36, 5.308, 20.065], [-2.298, 2.97, 23.757], [-2.295, 2.965, 21.326], [-2.304, 5.32, 25.028], [-2.275, 5.324, 20.094], [-4.335, 6.498, 23.75], [-4.334, 6.494, 21.317], [-4.324, 8.836, 25.044], [-4.341, 8.846, 20.072], [-0.081, 3.532, 16.633], [-3.106, 1.764, 16.606], [-0.081, -0.006, 16.634], [-3.148, -1.756, 16.58], [-1.071, 1.761, 14.972], [-4.168, 0.026, 14.959], [-1.071, 5.284, 14.968], [-4.17, 3.502, 14.958], [-0.087, 3.524, 13.318], [-3.116, 1.763, 13.326], [-0.087, 0.002, 13.315], [-3.134, -1.756, 13.342], [-5.08, -1.76, 10.284], [-2.032, 0.0, 10.284], [-5.08, 1.76, 10.284], [-2.032, 3.519, 10.284], [-1.016, 1.76, 8.65], [-4.064, 0.0, 8.65], [-1.016, 5.279, 8.65], [-4.064, 3.519, 8.65], [-5.08, -1.76, 7.0], [-2.032, 0.0, 7.0], [-5.08, 1.76, 7.0], [-2.032, 3.519, 7.0]]}, "structure_after_dft": {"cell_A": [[-0.0, 7.039, 0.0], [-6.096, -3.519, 0.0], [0.0, 0.0, 32.046]], "symbols": ["Ga", "Ga", "Te", "Te", "Ga", "Ga", "Te", "Te", "Ga", "Ga", "Te", "Te", "Se", "Se", "Se", "Se", "Nb", "Nb", "Nb", "Nb", "Se", "Se", "Se", "Se", "Se", "Se", "Se", "Se", "Nb", "Nb", "Nb", "Nb", "Se", "Se", "Se", "Se"], "positions_A": [[-6.364, 2.984, 23.812], [-6.366, 2.986, 21.388], [-6.368, 5.332, 25.064], [-6.372, 5.316, 20.104], [-2.304, 2.974, 23.793], [-2.304, 2.972, 21.363], [-2.308, 5.322, 25.05], [-2.29, 5.329, 20.128], [-4.34, 6.498, 23.79], [-4.342, 6.497, 21.358], [-4.332, 8.84, 25.059], [-4.351, 8.85, 20.114], [-0.036, 3.512, 16.61], [-3.044, 1.756, 16.599], [-0.036, 0.004, 16.614], [-3.086, -1.764, 16.517], [-1.033, 1.754, 14.938], [-4.132, 0.068, 14.938], [-0.965, 5.279, 14.936], [-4.135, 3.445, 14.939], [-0.034, 3.505, 13.28], [-3.051, 1.757, 13.283], [-0.033, 0.01, 13.278], [-3.076, -1.762, 13.346], [-5.08, -1.76, 10.281], [-2.032, 0.0, 10.281], [-5.08, 1.76, 10.281], [-2.032, 3.519, 10.281], [-1.016, 1.76, 8.645], [-4.064, 0.0, 8.645], [-1.016, 5.279, 8.645], [-4.064, 3.519, 8.645], [-5.08, -1.76, 6.989], [-2.032, 0.0, 6.989], [-5.08, 1.76, 6.989], [-2.032, 3.519, 6.989]]}}, {"contact_thickness": "2 layers", "contact_strains": [-0.0245, -0.0245], "area_A2": 128.72, "weight": 0.386, "values": {"electron_barrier_eV": 1.57, "hole_barrier_eV": 0.553, "work_function_of_slab_underside_eV": 5.732, "vacuum_level_change_on_adding_sheet_eV": -0.676, "rigid_work_of_separation_J_per_m2": 0.282, "spacing_between_outer_planes_A": 3.487}, "largest_force_eV_per_A": 0.018, "structure_from_learned_potential": {"cell_A": [[12.192, 0.0, 0.0], [-6.096, 10.558, 0.0], [0.0, 0.0, 32.31]], "symbols": ["Ga", "Ga", "Te", "Te", "Ga", "Ga", "Te", "Te", "Ga", "Ga", "Te", "Te", "Ga", "Ga", "Te", "Te", "Ga", "Ga", "Te", "Te", "Ga", "Ga", "Te", "Te", "Ga", "Ga", "Te", "Te", "Ga", "Ga", "Te", "Te", "Ga", "Ga", "Te", "Te", "Se", "Se", "Se", "Se", "Se", "Se", "Se", "Se", "Se", "Se", "Se", "Se", "Se", "Nb", "Nb", "Nb", "Nb", "Nb", "Nb", "Nb", "Nb", "Nb", "Nb", "Nb", "Nb", "Nb", "Se", "Se", "Se", "Se", "Se", "Se", "Se", "Se", "Se", "Se", "Se", "Se", "Se", "Se", "Se", "Se", "Se", "Se", "Se", "Se", "Se", "Se", "Se", "Se", "Se", "Se", "Nb", "Nb", "Nb", "Nb", "Nb", "Nb", "Nb", "Nb", "Nb", "Nb", "Nb", "Nb", "Nb", "Se", "Se", "Se", "Se", "Se", "Se", "Se", "Se", "Se", "Se", "Se", "Se", "Se"], "positions_A": [[-0.373, 1.304, 24.018], [-0.37, 1.301, 21.589], [-0.383, 3.65, 25.292], [-0.39, 3.648, 20.326], [-2.422, 4.816, 24.019], [-2.419, 4.813, 21.59], [-2.41, 7.156, 25.309], [-2.404, 7.164, 20.339], [-4.439, 8.336, 24.035], [-4.43, 8.332, 21.608], [-4.447, 10.682, 25.308], [-4.434, 10.672, 20.338], [3.683, 1.293, 24.036], [3.681, 1.286, 21.61], [3.674, 3.648, 25.29], [3.666, 3.625, 20.347], [1.644, 4.826, 24.01], [1.639, 4.826, 21.58], [1.661, 7.168, 25.291], [1.651, 7.187, 20.346], [-0.384, 8.338, 24.036], [-0.383, 8.341, 21.609], [-0.377, 10.684, 25.31], [-0.384, 10.679, 20.341], [7.751, 1.286, 24.021], [7.754, 1.283, 21.592], [7.744, 3.634, 25.293], [7.751, 3.621, 20.33], [5.712, 4.804, 24.011], [5.715, 4.794, 21.582], [5.718, 7.151, 25.29], [5.744, 7.149, 20.35], [3.694, 8.337, 24.011], [3.702, 8.339, 21.582], [3.694, 10.681, 25.293], [3.703, 10.686, 20.328], [-0.019, -0.004, 16.897], [3.29, 0.827, 16.906], [0.959, 3.253, 16.879], [-1.408, 5.679, 16.9], [-3.779, 8.127, 16.903], [6.561, 1.635, 16.898], [4.229, 4.085, 16.832], [1.883, 6.473, 16.834], [-0.47, 8.915, 16.906], [9.839, 2.437, 16.908], [7.476, 4.897, 16.873], [5.122, 7.309, 16.828], [2.796, 9.717, 16.875], [1.408, 1.343, 15.199], [4.69, 2.156, 15.18], [2.339, 4.586, 15.135], [-0.017, 7.037, 15.181], [-2.35, 9.475, 15.215], [7.97, 2.982, 15.198], [5.633, 5.422, 15.13], [3.26, 7.856, 15.131], [0.919, 10.286, 15.198], [-0.942, 3.784, 15.201], [-3.282, 6.237, 15.196], [6.563, 8.674, 15.177], [10.302, 0.543, 15.199], [-0.015, 0.008, 13.5], [3.274, 0.801, 13.505], [0.916, 3.225, 13.487], [-1.416, 5.675, 13.501], [-3.749, 8.127, 13.503], [6.566, 1.626, 13.5], [4.221, 4.045, 13.461], [1.848, 6.492, 13.462], [-0.486, 8.939, 13.505], [9.84, 2.437, 13.507], [7.522, 4.872, 13.484], [5.155, 7.326, 13.46], [2.792, 9.77, 13.485], [-0.469, 1.895, 10.39], [2.813, 2.707, 10.39], [0.469, 5.144, 10.39], [-1.876, 7.58, 10.39], [-4.22, 10.017, 10.39], [6.096, 3.519, 10.39], [3.751, 5.956, 10.39], [1.407, 8.392, 10.39], [5.158, 0.271, 10.39], [9.378, 4.332, 10.39], [7.034, 6.768, 10.39], [4.689, 9.205, 10.39], [8.44, 1.083, 10.39], [1.407, 1.354, 8.704], [4.689, 2.166, 8.704], [2.344, 4.602, 8.704], [0.0, 7.039, 8.704], [-2.344, 9.475, 8.704], [7.971, 2.978, 8.704], [5.627, 5.414, 8.704], [3.282, 7.851, 8.704], [0.938, 10.288, 8.704], [-0.938, 3.79, 8.704], [-3.282, 6.227, 8.704], [6.565, 8.663, 8.704], [10.316, 0.541, 8.704], [-0.469, 1.895, 7.0], [2.813, 2.707, 7.0], [0.469, 5.144, 7.0], [-1.876, 7.58, 7.0], [-4.22, 10.017, 7.0], [6.096, 3.519, 7.0], [3.751, 5.956, 7.0], [1.407, 8.392, 7.0], [5.158, 0.271, 7.0], [9.378, 4.332, 7.0], [7.034, 6.768, 7.0], [4.689, 9.205, 7.0], [8.44, 1.083, 7.0]]}, "structure_after_dft": {"cell_A": [[12.192, 0.0, 0.0], [-6.096, 10.558, 0.0], [0.0, 0.0, 32.31]], "symbols": ["Ga", "Ga", "Te", "Te", "Ga", "Ga", "Te", "Te", "Ga", "Ga", "Te", "Te", "Ga", "Ga", "Te", "Te", "Ga", "Ga", "Te", "Te", "Ga", "Ga", "Te", "Te", "Ga", "Ga", "Te", "Te", "Ga", "Ga", "Te", "Te", "Ga", "Ga", "Te", "Te", "Se", "Se", "Se", "Se", "Se", "Se", "Se", "Se", "Se", "Se", "Se", "Se", "Se", "Nb", "Nb", "Nb", "Nb", "Nb", "Nb", "Nb", "Nb", "Nb", "Nb", "Nb", "Nb", "Nb", "Se", "Se", "Se", "Se", "Se", "Se", "Se", "Se", "Se", "Se", "Se", "Se", "Se", "Se", "Se", "Se", "Se", "Se", "Se", "Se", "Se", "Se", "Se", "Se", "Se", "Se", "Nb", "Nb", "Nb", "Nb", "Nb", "Nb", "Nb", "Nb", "Nb", "Nb", "Nb", "Nb", "Nb", "Se", "Se", "Se", "Se", "Se", "Se", "Se", "Se", "Se", "Se", "Se", "Se", "Se"], "positions_A": [[-0.372, 1.301, 24.018], [-0.37, 1.306, 21.589], [-0.385, 3.645, 25.28], [-0.396, 3.65, 20.325], [-2.421, 4.812, 24.019], [-2.424, 4.81, 21.589], [-2.412, 7.154, 25.288], [-2.407, 7.158, 20.334], [-4.436, 8.335, 24.027], [-4.428, 8.334, 21.599], [-4.445, 10.68, 25.288], [-4.441, 10.674, 20.332], [3.685, 1.287, 24.028], [3.68, 1.282, 21.6], [3.675, 3.641, 25.272], [3.661, 3.629, 20.352], [1.642, 4.819, 24.015], [1.632, 4.824, 21.587], [1.657, 7.166, 25.272], [1.651, 7.184, 20.351], [-0.386, 8.336, 24.028], [-0.388, 8.343, 21.6], [-0.377, 10.68, 25.29], [-0.383, 10.68, 20.332], [7.751, 1.282, 24.02], [7.754, 1.279, 21.59], [7.745, 3.63, 25.278], [7.746, 3.616, 20.33], [5.715, 4.801, 24.016], [5.716, 4.79, 21.588], [5.72, 7.151, 25.27], [5.736, 7.146, 20.355], [3.693, 8.336, 24.016], [3.701, 8.344, 21.587], [3.694, 10.68, 25.278], [3.704, 10.688, 20.329], [-0.018, 0.001, 16.849], [3.302, 0.804, 16.926], [0.959, 3.209, 16.861], [-1.401, 5.674, 16.859], [-3.759, 8.143, 16.922], [6.574, 1.638, 16.847], [4.26, 4.077, 16.772], [1.869, 6.455, 16.773], [-0.485, 8.919, 16.925], [9.845, 2.44, 16.865], [7.523, 4.919, 16.855], [5.126, 7.338, 16.762], [2.769, 9.744, 16.848], [1.503, 1.291, 15.173], [4.649, 2.089, 15.16], [2.325, 4.51, 15.126], [-0.054, 7.101, 15.159], [-2.347, 9.469, 15.187], [7.953, 3.003, 15.176], [5.707, 5.439, 15.119], [3.212, 7.899, 15.118], [0.83, 10.236, 15.171], [-0.914, 3.806, 15.178], [-3.266, 6.341, 15.171], [6.651, 8.68, 15.153], [10.31, 0.527, 15.174], [-0.017, 0.011, 13.491], [3.292, 0.787, 13.428], [0.926, 3.192, 13.459], [-1.405, 5.668, 13.489], [-3.734, 8.142, 13.424], [6.578, 1.636, 13.498], [4.252, 4.052, 13.477], [1.847, 6.468, 13.477], [-0.496, 8.936, 13.428], [9.847, 2.442, 13.504], [7.555, 4.897, 13.454], [5.148, 7.346, 13.475], [2.77, 9.784, 13.46], [-0.469, 1.895, 10.416], [2.813, 2.707, 10.416], [0.469, 5.144, 10.416], [-1.876, 7.58, 10.416], [-4.22, 10.017, 10.416], [6.096, 3.519, 10.416], [3.751, 5.956, 10.416], [1.407, 8.392, 10.416], [5.158, 0.271, 10.416], [9.378, 4.332, 10.416], [7.034, 6.768, 10.416], [4.689, 9.205, 10.416], [8.44, 1.083, 10.416], [1.407, 1.354, 8.733], [4.689, 2.166, 8.733], [2.344, 4.602, 8.733], [0.0, 7.039, 8.733], [-2.344, 9.475, 8.733], [7.971, 2.978, 8.733], [5.627, 5.414, 8.733], [3.282, 7.851, 8.733], [0.938, 10.288, 8.733], [-0.938, 3.79, 8.733], [-3.282, 6.227, 8.733], [6.565, 8.663, 8.733], [10.316, 0.541, 8.733], [-0.469, 1.895, 7.032], [2.813, 2.707, 7.032], [0.469, 5.144, 7.032], [-1.876, 7.58, 7.032], [-4.22, 10.017, 7.032], [6.096, 3.519, 7.032], [3.751, 5.956, 7.032], [1.407, 8.392, 7.032], [5.158, 0.271, 7.032], [9.378, 4.332, 7.032], [7.034, 6.768, 7.032], [4.689, 9.205, 7.032], [8.44, 1.083, 7.032]]}}], "notes_on_the_results": {"notes": ["in the first cell, the contact's top layer has distorted, by up to 0.08 Å, as in a charge density wave that fits this cell or by the sheet's pull, while the slab's bottom was held flat, so the barriers and the step in the vacuum level include any change that this makes in the contact", "in the second cell, the contact's top layer has distorted, by up to 0.12 Å, as in a charge density wave that fits this cell or by the sheet's pull, while the slab's bottom was held flat, so the barriers and the step in the vacuum level include any change that this makes in the contact"]}, "run_times": ["starting structure from the learned potential PET-MAD, 2 runs (36 to 114 atoms): 22 to 34 s each on 16 vCPUs (AMD EPYC, Intel Xeon).", "r²SCAN+rVV10 relaxation in our DFT code (36 atoms): 421 s on 16 vCPUs (AMD EPYC).", "r²SCAN+rVV10 single point in our DFT code (36 atoms): 95 s on 16 vCPUs (AMD EPYC).", "r²SCAN+rVV10 single points on the whole and its two parts in our DFT code (36 atoms): 62 s on 16 vCPUs (AMD EPYC).", "r²SCAN+rVV10 relaxation in our DFT code (114 atoms): 1,850 s on 60 vCPUs (AMD EPYC).", "r²SCAN+rVV10 single point in our DFT code (114 atoms): 196 s on 60 vCPUs (AMD EPYC).", "r²SCAN+rVV10 single points on the whole and its two parts in our DFT code (114 atoms): 356 s on 60 vCPUs (Intel Xeon)."]}